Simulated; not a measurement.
{"series": "Capture at the levels of N_O–Zr_In in bixbyite In₂O₃", "what_changes": "the charge", "about": "These values are gathered from the members' own records, and the series may have further members that aren't given here. A pair of members is compared in the methods that have both. The methods disagree on it if two put it in opposite orders, each by more than any stated margin, and it's otherwise too close to tell if one is within that margin. Signs are counted likewise. A percentage is null where the mean size is within the margin. Agreement between methods doesn't show that they're right.", "quantities": [{"quantity": "the level above the valence band, in eV", "methods_and_checks": ["DFT, in supercells of 120 to 224 sites, with the screened hybrid HSE06, r²SCAN with 1/ε∞ of exact exchange (DD-r²SCAN), the middle-range hybrid HISS and plain r²SCAN. Each has its own band edges and its own curves, along the line between the two charges' minima. A small v is a vacancy. HSE06's levels passed their lab check, missing 55 measured ones, mostly in Si, Ge and GaN, by 0.13 eV on average (10% of the gap), while HISS's and r²SCAN's failed it. HSE06's differences within a host missed by 0.14 eV, nearly their own mean size, its only three in oxides were about 0.4 eV too shallow, and no gate oxide or silicon nitride was checked."], "members": [{"member": "(+3/+2)", "note": "It lies on site 2 of In's 2 kinds (6 O at a mean 2.19 Å in the crystal). Its own record has further notes.", "HSE06": 0.9, "DD-r²SCAN": 1.4, "HISS": 1.45, "r²SCAN": 0.13}, {"member": "(+1/0)", "note": "It lies on site 2 of In's 2 kinds (6 O at a mean 2.19 Å in the crystal). +1 is never the stable charge. Its own record has further notes.", "HSE06": 1.43, "DD-r²SCAN": 2.02, "HISS": 2.03, "r²SCAN": 0.78}], "agreement": {"margin": 0.03, "all methods": {"on_each_member's_sign": {"disagree": 0}, "on_each_pair's_order": {"disagree": 0}}, "DD-r²SCAN against HSE06": {"on_each_member's_sign": {"disagree": 0}, "on_each_pair's_order": {"disagree": 0}, "mean_difference": 0.545, "mean_absolute_difference_as_percent_of_the_mean_size": 46.8, "mean_absolute_difference_in_changes_between_members_as_percent_of_their_mean_size": 17.0}, "HISS against HSE06": {"on_each_member's_sign": {"disagree": 0}, "on_each_pair's_order": {"disagree": 0}, "mean_difference": 0.575, "mean_absolute_difference_as_percent_of_the_mean_size": 49.4, "mean_absolute_difference_in_changes_between_members_as_percent_of_their_mean_size": 9.4}, "r²SCAN against HSE06": {"on_each_member's_sign": {"disagree": 0}, "on_each_pair's_order": {"disagree": 0}, "mean_difference": -0.71, "mean_absolute_difference_as_percent_of_the_mean_size": 60.9, "mean_absolute_difference_in_changes_between_members_as_percent_of_their_mean_size": 22.6}}}, {"quantity": "the mean of the two charges' relaxation energies, in eV", "methods_and_checks": ["DFT, in supercells of 120 to 224 sites, with the screened hybrid HSE06, r²SCAN with 1/ε∞ of exact exchange (DD-r²SCAN), the middle-range hybrid HISS and plain r²SCAN. Each has its own band edges and its own curves, along the line between the two charges' minima. A small v is a vacancy. These missed their lab check: 20 in HSE06, mostly in GaN, were too large by 0.17 eV on average (53% of their mean), as an offset and not a factor, though changes within a host were good to 28%."], "members": [{"member": "(+3/+2)", "note": "It lies on site 2 of In's 2 kinds (6 O at a mean 2.19 Å in the crystal). Its own record has further notes. r²SCAN's rests on an extended curve.", "HSE06": 1.23, "DD-r²SCAN": 1.31, "HISS": 1.4, "r²SCAN": 1.01}, {"member": "(+1/0)", "note": "It lies on site 2 of In's 2 kinds (6 O at a mean 2.19 Å in the crystal). +1 is never the stable charge. Its own record has further notes.", "HSE06": 1.02, "DD-r²SCAN": 1.11, "HISS": 1.22, "r²SCAN": 0.83}], "agreement": {"margin": 0.03, "all methods": {"on_each_member's_sign": {"disagree": 0}, "on_each_pair's_order": {"disagree": 0}}, "DD-r²SCAN against HSE06": {"on_each_member's_sign": {"disagree": 0}, "on_each_pair's_order": {"disagree": 0}, "mean_difference": 0.085, "mean_absolute_difference_as_percent_of_the_mean_size": 7.6, "mean_absolute_difference_in_changes_between_members_as_percent_of_their_mean_size": 4.8}, "HISS against HSE06": {"on_each_member's_sign": {"disagree": 0}, "on_each_pair's_order": {"disagree": 0}, "mean_difference": 0.185, "mean_absolute_difference_as_percent_of_the_mean_size": 16.4, "mean_absolute_difference_in_changes_between_members_as_percent_of_their_mean_size": 14.3}, "r²SCAN against HSE06": {"on_each_member's_sign": {"disagree": 0}, "on_each_pair's_order": {"disagree": 0}, "mean_difference": -0.205, "mean_absolute_difference_as_percent_of_the_mean_size": 18.2, "mean_absolute_difference_in_changes_between_members_as_percent_of_their_mean_size": 14.3}}}, {"quantity": "the classical barrier to capturing an electron, in eV, where the level is in the gap and the curves give one under 2.5", "methods_and_checks": ["DFT, in supercells of 120 to 224 sites, with the screened hybrid HSE06, r²SCAN with 1/ε∞ of exact exchange (DD-r²SCAN), the middle-range hybrid HISS and plain r²SCAN. Each has its own band edges and its own curves, along the line between the two charges' minima. A small v is a vacancy. These missed their lab check: half of 16 in HSE06 were 0.12 to 2.3 eV where the measured activation energy is under 0.09, so a high one doesn't show that the real capture is slow."], "members": [{"member": "(+3/+2)", "note": "It lies on site 2 of In's 2 kinds (6 O at a mean 2.19 Å in the crystal). Its own record has further notes. r²SCAN's rests on an extended curve.", "HSE06": 0.03, "HISS": 0.07, "r²SCAN": 0.04}, {"member": "(+1/0)", "note": "It lies on site 2 of In's 2 kinds (6 O at a mean 2.19 Å in the crystal). +1 is never the stable charge. Its own record has further notes.", "HSE06": 0.0, "DD-r²SCAN": 0.02, "HISS": 0.01, "r²SCAN": 0.0}]}, {"quantity": "the classical barrier to capturing a hole, in eV, where the level is in the gap and the curves give one under 2.5", "methods_and_checks": ["DFT, in supercells of 120 to 224 sites, with the screened hybrid HSE06, r²SCAN with 1/ε∞ of exact exchange (DD-r²SCAN), the middle-range hybrid HISS and plain r²SCAN. Each has its own band edges and its own curves, along the line between the two charges' minima. A small v is a vacancy. These missed their lab check: half of 16 in HSE06 were 0.12 to 2.3 eV where the measured activation energy is under 0.09, so a high one doesn't show that the real capture is slow."], "members": [{"member": "(+3/+2)", "note": "It lies on site 2 of In's 2 kinds (6 O at a mean 2.19 Å in the crystal). Its own record has further notes.", "HSE06": 0.02, "DD-r²SCAN": 0.01, "HISS": 0.0}, {"member": "(+1/0)", "note": "It lies on site 2 of In's 2 kinds (6 O at a mean 2.19 Å in the crystal). +1 is never the stable charge. Its own record has further notes. DD-r²SCAN's and r²SCAN's rest on an extended curve.", "r²SCAN": 0.0}]}]}